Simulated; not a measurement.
{"formula": "ZrI2", "space_group": "P2_1/m", "property": "point defect", "of": {"defect": "Te on I's site", "site": ["I", "2e", 0.9494, 0.25, 0.6466]}, "method": {"name": "HSE06 supercell at one k-point, with the atoms held where r²SCAN+rVV10 left them after a search in PBEsol, and corrected for its size", "program": "VASP 6.6.1, with our DFT code for the band gap and the permittivities, and pydefect 0.10.1 for the correction"}, "notes": ["VASP then ran HSE06 on three of the defect's structures and on the perfect cell, with the atoms held. Those are the states that were stable in r²SCAN or might become so, and the hybrid hasn't tested any other charge. The valence-band top is the perfect cell's highest level, moved by r²SCAN's step from its k-point to the true top, and the gap of 0.7 eV is HSE06's by our DFT code. These values leave out spin–orbit coupling, which hardly changes the ground state's gap.", "Only the nearest neighbours are listed, so longer bonds may be left out."], "caution": "The crystal's structure or ground state is in some doubt; see the notes after the results.", "structure": {"cell": {"a": 6.863, "b": 3.75, "c": 15.07, "beta": 95.69}, "sites": [["Zr", "2e", 0.1866, 0.25, 0.497], ["Zr", "2e", 0.6877, 0.25, 0.0034], ["I", "2e", 0.1032, 0.25, 0.1092], ["I", "2e", 0.3877, 0.25, 0.8533], ["I", "2e", 0.5547, 0.25, 0.3908], ["I", "2e", 0.9494, 0.25, 0.6466]], "relaxed_in": "r²SCAN+rVV10", "starting_structure": "a measured one from the Crystallography Open Database"}, "values": {"host_band_gap_eV": 0.65, "stable_charges": [0, -1], "transition_levels": [{"charges": "0/-1", "above_valence_band_eV": 0.52, "below_conduction_band_eV": 0.13}]}, "ground_state": {"method": "r²SCAN+rVV10", "program": "our DFT code", "energy_above_hull_meV_per_atom": 0, "magnetic_order": "none"}, "notes_on_the_results": {"notes": ["Charges from +1 to −1 were calculated, in a supercell of 48 atoms whose images lie 10.2 Å apart. There, at one mean-value k-point, away from Γ, VASP relaxed ten defect structures with PBEsol, and then, with r²SCAN+rVV10, the best at each charge that the defect held. A relaxation stops, often at its first step in the second functional, once it is predicted to gain under 4 meV more in the first or 8 meV in the second, and that gain is counted. One that runs out of steps may have up to 50 meV left. The size correction (after Kumagai and Oba) uses a static permittivity taken as 5 to 25 by axis. In our DFT code's perturbation theory with r²SCAN a polar vibration is too near zero in frequency to fix the permittivity, and that vibration is taken as real and very soft. That functional gives this crystal a direct gap of only 0.40 eV, so the permittivity is a rough one, from a coarse k-mesh that avoids the points of high symmetry. Of three sites it is on the one that is lowest at a charge of −1, by 0.05 and 0.21 eV in PBEsol. Its other charges were started only there, and on another site its levels may differ. Of the four sites that I has, only three were calculated.", "As the Fermi level rises through the gap, the defect's charge goes from 0 to −1. (0/−1) lies 0.52 eV above the valence-band top and 0.13 eV below the conduction-band bottom. No positive state was found to be stable in the gap (though the crossing (+1/0) lies only 0.20 eV inside the valence band).", "Counting from the valence-band top, the study from r²SCAN+rVV10's energies, in the same gap, has (0/−1) at 0.48 eV.", "At a charge of −1, it has 3 Zr at 2.87 Å, where I had 3 Zr at 2.91 to 2.94 Å. At a charge of 0, with one unpaired electron and 40% of the atoms' spin on one Zr, it has 3 Zr at 2.84 to 2.86 Å, where I had 3 Zr at 2.91 to 2.94 Å.", "The remaining notes are on the crystal's structure and ground state.", "In r²SCAN+rVV10, a gap as narrow as this crystal's is often half the real one, or less."], "on_the_method": {"known_error": "Only two deep acceptors' levels were checked, which were 0.06 and 0.13 eV deeper than measured."}}, "run_times": {"this_property": ["Our DFT code, r²SCAN single point, 2 runs (12 atoms): 16 s (24 k-points) and 30 s (100 k-points) on 4 vCPUs (AMD EPYC).", "Our DFT code, r²SCAN single point with band energies (12 atoms, 60 k-points, bands at 126 k-points): 21 s on 16 vCPUs (AMD EPYC).", "Our DFT code, r²SCAN single point with band energies, 2 runs (12 atoms, 60 k-points): 29 s (bands at 24 k-points) and 29 s (bands at 15 k-points) on 4 vCPUs (AMD EPYC).", "Our DFT code, HSE06 single point with band energies, 3 runs (12 atoms, 40 k-points): from 3.2 min (bands at 9 k-points) to 3.4 min (bands at 8 k-points) on 32 vCPUs (AMD EPYC), summing to 9.8 min.", "Our DFT code, r²SCAN single point with band energies (12 atoms, 70 k-points, bands at 4 k-points): 17 s on 4 vCPUs (AMD EPYC).", "Our DFT code, r²SCAN DFPT permittivity and Born charges with their ground state (12 atoms, 24 k-points): 4.2 min on 16 vCPUs (AMD EPYC).", "Our DFT code, r²SCAN DFPT Γ-point phonons with their ground state (12 atoms, 24 k-points): 13 min on 16 vCPUs (AMD EPYC).", "pydefect, finite-size charge corrections, 12 runs: 2 to 3 s each on 4 vCPUs, summing to 29 s.", "Its runs, timed or not, include those on the perfect crystal, and the semilocal search for the defect's structures."]}}